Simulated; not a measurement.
{"formula": "Fr2NaMnH6", "space_group": "P-3m1", "property": "electric field gradients and quadrupole couplings", "method": {"name": "r²SCAN", "program": "dft", "known_error": "In our tests on 74 crystals, none a known magnet or with a U, 83 quadrupole couplings lay typically 10% from the measured ones, but small ones can be far off, and in four salts with nearly degenerate d orbitals Fe's Mössbauer splittings were mostly 1.6 to 3 times too large."}, "notes": ["The gradients are for atoms at rest. Vzz is the tensor's principal value of largest size. A coupling is the size of eQVzz/h, for the isotope's tabulated quadrupole moment Q (Stone, IAEA, INDC(NDS)-0833, 2021).", "We haven't compared a gradient at Fr with measurement, so the known error doesn't cover it.", "The gradients are those of the magnetic state, whose order, uneven filling of the orbitals or slight distortion can give a site a gradient or an asymmetry that the structure's symmetry forbids. Where it makes a site's atoms differ, the largest is given. An NQR line leaves out the hyperfine field of that order, which would split it.", "Our tests had no ²H.", "The values leave out spin–orbit coupling.", "The remaining notes are on the crystal's structure and ground state.", "Nearly all the compounds of Fr from which the hull is built are copies of like elements' compounds, so a missing competing phase is likelier than usual.", "r²SCAN can choose the wrong magnetic order, or give one to a crystal that really has none."], "caution": "The crystal's structure or ground state is in some doubt; see the notes after the results.", "values": {"sites": {"Fr": {"Vzz_1e21_V_per_m2": 19.2, "asymmetry": 0.0}, "Na": {"Vzz_1e21_V_per_m2": -3.51, "asymmetry": 0.0, "Vzz_axis": "along c", "isotope": "23Na", "quadrupole_coupling_size_MHz": 8.83, "highest_NQR_line_MHz": 4.41}, "Mn": {"Vzz_1e21_V_per_m2": -11.6, "asymmetry": 0.0, "isotope": "55Mn", "quadrupole_coupling_size_MHz": 92.9, "highest_NQR_line_MHz": 27.9}, "H": {"Vzz_1e21_V_per_m2": 0.71, "asymmetry": 0.01, "isotope": "2H", "quadrupole_coupling_size_MHz": 0.049, "highest_NQR_line_MHz": 0.037}}}, "structure": {"cell": {"a": 6.37, "c": 5.555}, "sites": [["Fr", "2d", "1/3", "2/3", 0.2764], ["Na", "1a", 0, 0, 0], ["Mn", "1b", 0, 0, 0.5], ["H", "6i", 0.125, 0.875, 0.6726]], "relaxed_in": "r²SCAN", "starting_structure": "a guess, made by putting other elements into another crystal's structure, with its cell estimated from like compounds, by learned potentials and a fit to DFT's volumes"}, "ground_state": {"method": "r²SCAN", "program": "dft", "energy_above_hull_meV_per_atom": 4, "magnetic_order": "antiferromagnetic"}, "notes_on_the_results": {"notes": ["The remaining notes are on the crystal's structure and ground state.", "Without a U, the gap in r²SCAN of a compound with moments on an open d shell can be several times too narrow."]}, "run_times": {"this_property": ["r²SCAN single point with electric field gradients (20 atoms, 144 k-points, spin-polarised): 15 s on 16 vCPUs (AMD EPYC)."]}}